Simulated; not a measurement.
{"material": "amorphous Sr₀.₇Y₀.₃O₁.₁₅ on Ge", "family": "amorphous insulators on silicon, germanium and other cubic channels", "design": {"channel": "Ge", "host": "Sr", "guest": "Y", "share": 0.3, "nitrogen": 0}, "what": "one cell of amorphous Sr₀.₇Y₀.₃O₁.₁₅", "formula": "Sr33Y14O54", "method": "Quenched from the melt with the learned potential PET-MAD, which also gave the vibrations, and relaxed with its cell in r²SCAN (our DFT code). The gap with vibrations is from one snapshot, so its difference from the gap at rest is noisy. A gap is at Γ. It passes over one filled level for every 20 anions, and up to as many empty ones that are spread over fewer than ten atoms. Our DFT code is version 0.2.0, and VASP is version 6.6.1, in our patched build r10. PET-MAD gives forces in two ways, as the gradient of its energy and by a quicker direct prediction, which needn't agree with it. This cell was quenched with the gradient, and the glasses in the method's own check against measurements with the direct forces. The optical permittivity is from r²SCAN in VASP.", "check_against_measurements": {"summary": "This method failed its check, against internal photoemission from one group on 12 channels and photoemission from seven groups on silicon. Between channels, a change in the insulator's conduction edge over the channel's valence edge was 0.68 eV off (root mean square), where 0.5 was allowed and predicting no change gives 0.70. A change of insulator was 0.69 eV off for electrons, against 0.64, and 0.87 for holes, against 0.92. Without silica, both were about twice as far off as predicting no change. Against internal photoemission, the conduction edges of insulators other than silica lay 0.5 eV too low on silicon, on average, and 0.5 eV too high on germanium. Barriers for holes were 0.7 eV too high on average, and Al₂O₃'s and HfO₂'s on silicon 0.9 to 2.3 eV too high. Nine of the alloy channels weren't compared, SiGe among them. The channel's gap, which the barrier for electrons subtracts, is unchecked, as are the density, the permittivity and the bonds.", "properties": {}}, "caveats": ["By our own rule, a cell is partly crystallised if its cations' strongest Bragg peak is over half a perfect crystal's. Glassy ones have 0.15 to 0.4 of it, and some lie between.", "The hybrid's gaps of these glasses can miss those of real films by about 2 eV either way. Silica's is 9.9 eV against a measured 8.9 (Afanas'ev and Stesmans, 2000)."], "quench_ps": 13.8, "partly_crystallised": false, "density_g_cm3": 4.295, "optical_permittivity_zz": 3.324, "gap_ev": {"r2scan": 2.694, "hse06": 3.61, "dielectric_dependent_pbe0": 4.756, "dielectric_dependent_pbe0_with_vibrations": 4.558}, "cations": {"Sr": {"anions_around": 5.242, "median_bond_angstrom": 2.493}, "Y": {"anions_around": 5.143, "median_bond_angstrom": 2.237}}, "largest_force_left_ev_angstrom": 0.058, "structure_from_learned_potential": {"lattice_angstrom": [[12.452, 0.0, 0.0], [0.0, 12.452, 0.0], [0.0, 0.0, 12.452]], "sites_fractional": [["O", 0.8275, 0.1879, 0.5581], ["Sr", 0.1831, 0.2037, 0.1016], ["Sr", 0.5575, 0.5791, 0.6819], ["Y", 0.4858, 0.2048, 0.3935], ["Sr", 0.6869, 0.3014, 0.1933], ["O", 0.1663, 0.0185, 0.1774], ["O", 0.9162, 0.756, 0.4896], ["Sr", 0.2798, 0.6275, 0.0608], ["O", 0.5775, 0.69, 0.8564], ["O", 0.4885, 0.0146, 0.6701], ["Sr", 0.2916, 0.3777, 0.8694], ["O", 0.165, 0.7538, 0.6351], ["O", 0.0684, 0.2694, 0.4915], ["O", 0.7078, 0.7183, 0.6455], ["Y", 0.4557, 0.0704, 0.8336], ["Sr", 0.4829, 0.3014, 0.693], ["O", 0.8219, 0.2976, 0.321], ["O", 0.3987, 0.7842, 0.3949], ["Sr", 0.018, 0.105, 0.5804], ["O", 0.6105, 0.1821, 0.8183], ["O", 0.3542, 0.2076, 0.1942], ["Sr", 0.1926, 0.8631, 0.8098], ["O", 0.3397, 0.2602, 0.4844], ["Y", 0.1597, 0.1487, 0.819], ["O", 0.7131, 0.9563, 0.4898], ["O", 0.394, 0.0434, 0.3808], ["Y", 0.0429, 0.7038, 0.0133], ["O", 0.0311, 0.5208, 0.3689], ["O", 0.7427, 0.2294, 0.0249], ["O", 0.5649, 0.872, 0.2155], ["Sr", 0.3048, 0.9562, 0.0354], ["Sr", 0.705, 0.061, 0.9504], ["Sr", 0.5408, 0.8227, 0.0058], ["O", 0.5374, 0.3561, 0.3174], ["Y", 0.3005, 0.7125, 0.5174], ["O", 0.9042, 0.035, 0.9842], ["O", 0.8491, 0.3582, 0.8415], ["Sr", 0.6739, 0.0978, 0.6445], ["O", 0.0043, 0.8414, 0.8931], ["Sr", 0.7056, 0.3584, 0.4723], ["Y", 0.6901, 0.3361, 0.8975], ["O", 0.1846, 0.8183, 0.0288], ["O", 0.7722, 0.6614, 0.2592], ["O", 0.4659, 0.6701, 0.0771], ["Sr", 0.7596, 0.8459, 0.1926], ["Sr", 0.3218, 0.0654, 0.5747], ["O", 0.6239, 0.1314, 0.2941], ["Y", 0.801, 0.855, 0.5952], ["Sr", 0.9322, 0.2238, 0.9605], ["Sr", 0.538, 0.9203, 0.4077], ["O", 0.3374, 0.1968, 0.7979], ["Sr", 0.788, 0.1127, 0.3893], ["Sr", 0.017, 0.5798, 0.5535], ["O", 0.8987, 0.6022, 0.975], ["Sr", 0.7735, 0.7312, 0.8479], ["O", 0.9537, 0.9298, 0.6387], ["O", 0.2458, 0.5496, 0.4921], ["Sr", 0.4122, 0.3878, 0.1737], ["Y", 0.9833, 0.3524, 0.3609], ["O", 0.5187, 0.0258, 0.9976], ["O", 0.5768, 0.2292, 0.5379], ["O", 0.0888, 0.282, 0.2447], ["O", 0.6602, 0.4682, 0.0486], ["Sr", 0.5006, 0.6829, 0.2609], ["Sr", 0.9173, 0.3299, 0.6594], ["O", 0.0808, 0.4636, 0.6976], ["O", 0.3844, 0.9055, 0.8617], ["Sr", 0.7541, 0.6187, 0.4699], ["O", 0.1226, 0.2951, 0.931], ["Sr", 0.206, 0.1702, 0.3526], ["Sr", 0.5114, 0.8275, 0.7277], ["Y", 0.9308, 0.9767, 0.8132], ["Sr", 0.4919, 0.0616, 0.1837], ["Sr", 0.0157, 0.4667, 0.8793], ["Sr", 0.2091, 0.3742, 0.5758], ["O", 0.9537, 0.8196, 0.1417], ["O", 0.3831, 0.4666, 0.0009], ["O", 0.859, 0.4676, 0.5319], ["Y", 0.1863, 0.5808, 0.3188], ["Sr", 0.2467, 0.9052, 0.3174], ["O", 0.1766, 0.027, 0.6967], ["O", 0.4005, 0.6959, 0.6548], ["Sr", 0.2391, 0.5946, 0.7333], ["O", 0.1509, 0.7467, 0.396], ["O", 0.1127, 0.6301, 0.1671], ["O", 0.1556, 0.6019, 0.9096], ["O", 0.9852, 0.1476, 0.7761], ["Sr", 0.4252, 0.4608, 0.445], ["Y", 0.7731, 0.5992, 0.0931], ["O", 0.5932, 0.5212, 0.5026], ["O", 0.3502, 0.5423, 0.2704], ["O", 0.1607, 0.0431, 0.9487], ["Y", 0.0449, 0.9475, 0.0622], ["O", 0.7623, 0.9314, 0.7773], ["O", 0.1463, 0.9945, 0.4584], ["Sr", 0.9711, 0.7026, 0.2947], ["Y", 0.5298, 0.5505, 0.9571], ["Y", 0.0695, 0.8505, 0.5296], ["O", 0.3514, 0.4397, 0.6959], ["O", 0.57, 0.4374, 0.8185], ["O", 0.7187, 0.7509, 0.0361]]}, "structure_after_r2scan": {"lattice_angstrom": [[12.285, 0.013, 0.166], [0.013, 12.661, -0.007], [0.166, -0.007, 12.432]], "sites_fractional": [["O", 0.8295, 0.1913, 0.5549], ["Sr", 0.181, 0.1996, 0.1042], ["Sr", 0.5476, 0.5762, 0.685], ["Y", 0.4873, 0.2061, 0.3941], ["Sr", 0.6889, 0.3007, 0.1946], ["O", 0.1654, 0.0155, 0.176], ["O", 0.9156, 0.7546, 0.493], ["Sr", 0.2802, 0.6281, 0.06], ["O", 0.5752, 0.6871, 0.8538], ["O", 0.4912, 0.0135, 0.6672], ["Sr", 0.2926, 0.3786, 0.8731], ["O", 0.1624, 0.7554, 0.6351], ["O", 0.0683, 0.2728, 0.4987], ["O", 0.7006, 0.7208, 0.6404], ["Y", 0.4554, 0.0696, 0.83], ["Sr", 0.4841, 0.303, 0.6935], ["O", 0.825, 0.2991, 0.321], ["O", 0.4039, 0.7902, 0.3975], ["Sr", 0.0169, 0.1047, 0.5826], ["O", 0.609, 0.1828, 0.8164], ["O", 0.3532, 0.2092, 0.1945], ["Sr", 0.1983, 0.864, 0.8065], ["O", 0.3392, 0.2624, 0.4845], ["Y", 0.1603, 0.1464, 0.8195], ["O", 0.7183, 0.9591, 0.4872], ["O", 0.3941, 0.0474, 0.3794], ["Y", 0.0438, 0.7038, 0.0122], ["O", 0.0323, 0.5221, 0.3695], ["O", 0.7375, 0.2271, 0.0241], ["O", 0.5618, 0.877, 0.2081], ["Sr", 0.3075, 0.9534, 0.034], ["Sr", 0.7012, 0.063, 0.947], ["Sr", 0.54, 0.8219, 0.0005], ["O", 0.5367, 0.3545, 0.3173], ["Y", 0.3011, 0.7152, 0.5176], ["O", 0.901, 0.0292, 0.9874], ["O", 0.8495, 0.3547, 0.8439], ["Sr", 0.6767, 0.0988, 0.6411], ["O", 0.0066, 0.8395, 0.8926], ["Sr", 0.7082, 0.3562, 0.4745], ["Y", 0.6869, 0.3346, 0.8989], ["O", 0.1862, 0.8171, 0.0246], ["O", 0.7663, 0.6652, 0.2597], ["O", 0.4662, 0.6722, 0.0768], ["Sr", 0.7593, 0.8457, 0.1816], ["Sr", 0.3255, 0.0659, 0.5743], ["O", 0.6265, 0.1308, 0.2933], ["Y", 0.7983, 0.8555, 0.5944], ["Sr", 0.9298, 0.2174, 0.9573], ["Sr", 0.5426, 0.9273, 0.4017], ["O", 0.3379, 0.1973, 0.7961], ["Sr", 0.7939, 0.115, 0.3854], ["Sr", 0.0169, 0.5811, 0.5538], ["O", 0.8999, 0.6017, 0.9758], ["Sr", 0.7717, 0.7258, 0.8456], ["O", 0.951, 0.931, 0.6385], ["O", 0.244, 0.5538, 0.4954], ["Sr", 0.4093, 0.3885, 0.1765], ["Y", 0.9848, 0.3555, 0.3673], ["O", 0.5151, 0.0258, 0.9946], ["O", 0.5774, 0.2264, 0.5376], ["O", 0.0935, 0.2831, 0.2518], ["O", 0.661, 0.4671, 0.0485], ["Sr", 0.5043, 0.6887, 0.2585], ["Sr", 0.9186, 0.332, 0.6587], ["O", 0.0762, 0.4665, 0.6993], ["O", 0.388, 0.906, 0.8585], ["Sr", 0.7519, 0.6168, 0.472], ["O", 0.1214, 0.2902, 0.9309], ["Sr", 0.2089, 0.1732, 0.357], ["Sr", 0.5165, 0.8265, 0.7221], ["Y", 0.9291, 0.9709, 0.8147], ["Sr", 0.4915, 0.0661, 0.1811], ["Sr", 0.0134, 0.4638, 0.8846], ["Sr", 0.2094, 0.3776, 0.5785], ["O", 0.9536, 0.818, 0.1409], ["O", 0.3831, 0.4673, 0.0045], ["O", 0.8608, 0.4656, 0.5309], ["Y", 0.188, 0.5859, 0.3205], ["Sr", 0.2483, 0.9089, 0.3184], ["O", 0.1799, 0.0259, 0.6976], ["O", 0.3965, 0.6988, 0.6568], ["Sr", 0.2343, 0.595, 0.7322], ["O", 0.1535, 0.7488, 0.3958], ["O", 0.1131, 0.6333, 0.1687], ["O", 0.1564, 0.5962, 0.9122], ["O", 0.9828, 0.1403, 0.7791], ["Sr", 0.4261, 0.4619, 0.444], ["Y", 0.772, 0.5964, 0.0953], ["O", 0.5935, 0.5152, 0.5075], ["O", 0.355, 0.5463, 0.2734], ["O", 0.1634, 0.0414, 0.948], ["Y", 0.0463, 0.9441, 0.0595], ["O", 0.7589, 0.9241, 0.7806], ["O", 0.1429, 0.9942, 0.4587], ["Sr", 0.9693, 0.704, 0.2952], ["Y", 0.5316, 0.551, 0.9598], ["Y", 0.0679, 0.8501, 0.5298], ["O", 0.352, 0.4428, 0.6973], ["O", 0.5688, 0.4368, 0.8216], ["O", 0.7153, 0.7414, 0.0339]]}, "run_times": ["r²SCAN and HSE06 on the channel's crystal in our DFT code (8 atoms): 44 s on 16 vCPUs (Intel Xeon).", "melt and quench of the insulator on the channel with PET-MAD, 10 runs (233 atoms): 493 to 1,026 s each on 16 vCPUs (AMD EPYC, Intel Xeon).", "r²SCAN relaxation of the stack in our DFT code, 10 runs (233 atoms): 293 to 1,273 s each on 16 vCPUs (AMD EPYC, Intel Xeon).", "melt, quench and vibrations of the glass with PET-MAD, on its energy's gradient, 6 runs (101 atoms): 2,826 to 2,893 s each on 4 vCPUs (AMD EPYC).", "r²SCAN relaxation of the glass in our DFT code, 6 runs (101 atoms): 146 to 767 s each on 16 vCPUs (AMD EPYC, Intel Xeon).", "levels of the glass in our DFT code, once with HSE06 and twice with dielectric-dependent PBE0, 6 runs (101 atoms): 266 to 1,046 s each on 16 vCPUs (AMD EPYC, Intel Xeon)."]}